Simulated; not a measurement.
{"formula": "CoMn4O8", "space_group": "R-3m", "property": "band gap", "method": {"name": "HSE06, without phonons or spin–orbit coupling", "program": "dft", "known_error": "In our tests on 44 magnetic insulators of 3d metals, HSE06 missed the measured gap, mostly an edge of absorption, by 0.7 eV on average, and was usually too wide."}, "notes": ["The least direct gap is taken within one spin.", "Coordinates of k are in the reciprocal axes of the conventional cell.", "The remaining notes are on the crystal's structure and ground state.", "r²SCAN+U can choose the wrong magnetic order, or give one to a crystal that really has none."], "structure": {"cell": {"a": 5.802, "c": 15.534}, "sites": [["Co", "3a", 0, 0, 0], ["Mn", "3b", 0, 0, 0.5], ["Mn", "9e", 0.5, 0, 0], ["O", "6c", 0, 0, 0.2708], ["O", "18h", 0.1535, 0.8465, 0.6013]], "relaxed_in": "r²SCAN+U (U = 2.3 eV on Co and 1.7 eV on Mn)", "starting_structure": "a calculated one from the Alexandria database"}, "values": {"band_gap_eV": 2.16, "gap_type": "indirect", "valence_top_at": "zone-boundary point k = (0.5, 0, 0.5)", "conduction_bottom_at": "zone-boundary point k = (0, 0.5, 1)", "least_direct_gap_eV": 2.21, "least_direct_gap_at": "zone-boundary point k = (0, 0.5, 1)", "sizes_of_the_largest_moments_within_atomic_spheres_μB": {"Mn": 4.3, "Co": 2.59}}, "ground_state": {"method": "r²SCAN+U", "program": "dft", "energy_above_hull_meV_per_atom": 66, "band_gap_eV": 1.13, "magnetic_order": "ferrimagnetic"}, "notes_on_the_results": {"notes": ["Both edges belong to the majority spin."]}, "run_times": {"this_property": ["HSE06 single point with band energies (13 atoms, 4×4×4 k-mesh, bands at 1 k-point, spin-polarised): 28 s on 16 vCPUs (AMD EPYC)."]}}